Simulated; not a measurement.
{"formula": "C12H22Cl2CoN2O12", "space_group": "P-1", "property": "band gap", "method": {"name": "HSE06, without phonons or spin–orbit coupling", "program": "dft", "known_error": "In our tests on 44 magnetic insulators of 3d metals, HSE06 missed the measured gap, mostly an edge of absorption, by 0.7 eV on average, and was usually too wide."}, "notes": ["The least direct gap is taken within one spin.", "HSE06's band edges were sought on its k-mesh, at points where the ground state's bands lie at or near their edges, and where its own levels pointed to a narrower gap. So a place that symmetry doesn't fix is usually taken from those bands, and is only rough.", "Excitations within a partly filled d shell can absorb light far below this gap.", "Coordinates of k are in the reciprocal axes of the conventional cell.", "The remaining notes are on the crystal's structure and ground state.", "r²SCAN+U+rVV10 can choose the wrong magnetic order, or give one to a crystal that really has none."], "caution": "The crystal's structure or ground state is in some doubt; see the notes after the results.", "values": {"band_gap_eV": 3.87, "gap_type": "between opposite spins", "valence_top_at": "zone-boundary point k = (0.5, 0.5, 0.5)", "conduction_bottom_at": "near k = (0.07, −0.16, 0.24)", "least_direct_gap_eV": 3.9, "least_direct_gap_at": "zone-boundary point k = (0, 0.5, −0.5)", "sizes_of_the_largest_moments_within_atomic_spheres_μB": {"Co": 2.66}}, "structure": {"cell": {"a": 6.918, "b": 7.158, "c": 11.362, "alpha": 87.33, "beta": 77.13, "gamma": 64.48}, "sites": [["N", "2i", 0.1913, 0.7183, 0.5513], ["H", "2i", 0.0527, 0.2764, 0.5266], ["H", "2i", 0.0661, 0.4376, 0.7463], ["H", "2i", 0.0796, 0.6385, 0.6901], ["H", "2i", 0.1339, 0.6388, 0.877], ["H", "2i", 0.2458, 0.5657, 0.9881], ["H", "2i", 0.2239, 0.3285, 0.13], ["H", "2i", 0.2419, 0.0988, 0.8452], ["H", "2i", 0.2989, 0.1473, 0.967], ["H", "2i", 0.414, 0.9109, 0.2521], ["H", "2i", 0.3915, 0.162, 0.5784], ["H", "2i", 0.4776, 0.2175, 0.0709], ["Co", "1a", 0, 0, 0], ["C", "2i", 0.0445, 0.866, 0.2507], ["C", "2i", 0.0924, 0.7523, 0.4588], ["C", "2i", 0.1656, 0.8232, 0.3498], ["C", "2i", 0.3537, 0.8556, 0.3363], ["C", "2i", 0.3696, 0.7507, 0.5361], ["C", "2i", 0.4603, 0.8173, 0.4305], ["O", "2i", 0.0261, 0.5836, 0.7656], ["O", "2i", 0.1081, 0.9489, 0.16], ["O", "2i", 0.1151, 0.1825, 0.7341], ["O", "2i", 0.1774, 0.6863, 0.9423], ["O", "2i", 0.2859, 0.0401, 0.9215], ["O", "2i", 0.3352, 0.3132, 0.0554], ["Cl", "2i", 0.4931, 0.7054, 0.658]], "relaxed_in": "r²SCAN+U+rVV10 (U = 2.3 eV on Co)", "starting_structure": "a measured one from the Crystallography Open Database"}, "ground_state": {"method": "r²SCAN+U+rVV10", "program": "dft", "energy_above_hull_meV_per_atom": 154, "band_gap_eV": 3.03, "magnetic_order": "ferromagnetic", "kind_of_order_is_decided_in_this_method": false}, "notes_on_the_results": {"notes": ["The valence top is in the minority spin, and the conduction bottom in the other.", "The remaining notes are on the crystal's structure and ground state.", "Its volume ends 7% smaller than in the measured structure from which it began. The calculation leaves out thermal and zero-point expansion.", "The magnetic order is undecided, since the lowest states are too close to rank with confidence."]}, "run_times": {"this_property": ["HSE06 single point with band energies (51 atoms, 12 k-points, bands at 9 k-points, spin-polarised): 3.2 min on 16 vCPUs (Intel Xeon)."]}}